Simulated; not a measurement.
{"formula": "La3GdO4Br4", "space_group": "P4mm", "property": "relaxed structure and formation energy", "method": {"name": "r²SCAN", "program": "dft", "known_error": "On layered and molecular crystals in our tests, it missed measured formation enthalpies by 0.09 eV per atom on average, and without dispersion forces made volumes 4% too large. Its competing phases and elements may have used any of our builds. Put on one zero, their energies agreed within 0.13 meV per atom in nine of ten, but about one magnetic run in fifty ended in another state."}, "notes": ["The hull is built from a list of measured and predicted phases of these elements, in the same method. Most of those were relaxed by a learned potential and then loosely by DFT, which in a few left the potential's cell as it was.", "A label such as La1 counts that element's sites, in the structure's order.", "Our list of phases has no other structure of this formula, so none was compared.", "The relaxed crystal is itself among the listed phases, one from the Materials Project.", "Its gap is called direct or indirect in the zone of the magnetic cell, which is twice as large as the crystal's primitive cell and folds its bands.", "The gap in r²SCAN is typically 20 to 30% too narrow, by our tests.", "r²SCAN can choose the wrong magnetic order, or give one to a crystal that really has none."], "structure": {"cell": {"a": 4.063, "c": 15.961}, "sites": [["La", "1a", 0, 0, 0], ["La", "1a", 0, 0, 0.4912], ["La", "1b", 0.5, 0.5, 0.6459], ["Gd", "1b", 0.5, 0.5, 0.1456], ["O", "2c", 0.5, 0, 0.0772], ["O", "2c", 0.5, 0, 0.5691], ["Br", "1a", 0, 0, 0.2439], ["Br", "1a", 0, 0, 0.7467], ["Br", "1b", 0.5, 0.5, 0.3932], ["Br", "1b", 0.5, 0.5, 0.9015]], "relaxed_in": "r²SCAN", "before_relaxation": {"source": "a calculated one from the Materials Project", "space_group": "P4mm", "cell": {"a": 4.108, "c": 15.343}, "sites": [["La", "1a", 0, 0, 0], ["La", "1a", 0, 0, 0.497], ["La", "1b", 0.5, 0.5, 0.6564], ["Gd", "1b", 0.5, 0.5, 0.1513], ["O", "2c", 0.5, 0, 0.0797], ["O", "2c", 0.5, 0, 0.5772], ["Br", "1a", 0, 0, 0.2541], ["Br", "1a", 0, 0, 0.7584], ["Br", "1b", 0.5, 0.5, 0.3962], ["Br", "1b", 0.5, 0.5, 0.8988]]}}, "values": {"formation_energy_eV_per_atom": -3.252, "energy_above_hull_meV_per_atom": 13, "cohesive_energy_eV_per_atom": 5.96, "band_gap_eV": 4.12, "gap_is_direct": true, "least_direct_gap_eV": 4.12, "density_g_per_cm3": 6.03, "volume_Å3_per_atom": 21.96, "magnetic_order": "antiferromagnetic", "kind_of_order_is_decided_in_this_method": true, "net_moment_μB_per_formula_unit": 0.0, "dimensions_of_bonding": 2, "is_polar": true, "nearest_neighbours_Å": {"Gd–O": 2.31, "La–O": 2.37, "Gd–Br": 3.27, "La–Br": 3.27}, "neighbours": {"La1": "4 O at 2.38 Å, 6 Br (4 at 3.28, 1 at 3.89 and 1 at 4.04 Å) and 4 Gd at 3.70 Å", "La2": "4 O at 2.38 Å, 5 Br (4 at 3.27 and 1 at 3.95 Å) and 4 La at 3.79 Å [1 more Br at 4.08 Å]", "La3": "4 O at 2.37 Å, 6 Br (4 at 3.29, 1 at 4.03 and 1 at 4.08 Å) and 8 La (4 at 3.79 and 4 at 4.06 Å)", "Gd": "4 O at 2.31 Å, 6 Br (4 at 3.27, 1 at 3.90 and 1 at 3.95 Å) and 4 La at 3.70 Å", "O1": "2 Gd at 2.31 Å and 2 La at 2.38 Å", "O2": "4 La (2 at 2.37 and 2 at 2.38 Å)", "Br1": "4 Gd at 3.27 Å and 2 La at 3.89 and 3.95 Å", "Br2": "6 La (4 at 3.29, 1 at 4.04 and 1 at 4.08 Å)", "Br3": "4 La at 3.27 Å and 1 Gd at 3.95 Å", "Br4": "5 La (4 at 3.28 and 1 at 4.08 Å)"}, "lowest_mixture_of_other_formulas": [{"formula": "LaOBr", "space_group": "P4/nmm", "share_of_atoms": 0.75, "formation_energy_eV_per_atom": -3.295, "structure_is_from": "the Materials Project"}, {"formula": "GdOBr", "space_group": "P4/nmm", "share_of_atoms": 0.25, "formation_energy_eV_per_atom": -3.176, "structure_is_from": "the Materials Project"}], "energy_above_that_mixture_meV_per_atom": 13}, "notes_on_the_results": {"notes": ["DFT reaches this structure both by itself and after a learned potential has taken the relaxation's first steps. No distortion of lower symmetry was looked for, except any that an order of spins or orbitals brings, so the crystal may be unstable against one.", "Through its 4 O and 6 Br, La1 shares faces with 4 La and 4 Gd, edges with 4 La, and corners with 5 La. Through its 4 O and 5 Br, La2 shares faces with 8 La, edges with 4 Gd, and corners with 5 La. Through its 4 O and 6 Br, La3 shares faces with 8 La, edges with 4 La, and corners with 4 La and 2 Gd. Through its 4 O and 6 Br, Gd shares faces with 4 La and 4 Gd, edges with 4 La, and corners with 2 La and 4 Gd.", "The strongest bonds, judged by their lengths, form layers, and the shortest contact between those is Br–Br at 3.73 Å.", "The formation energy is relative to double hcp La, ferromagnetic hcp Gd, O₂ molecules and solid Br₂."]}, "run_times": {"relaxation_and_ground_state": ["r²SCAN single point, 9 runs (spin-polarised): from 7 s (12 atoms, 32 k-points, light settings) to 90 s (24 atoms, 18 k-points, light settings) on 4 vCPUs, summing to 4.0 min.", "r²SCAN relaxation, 6 runs (spin-polarised): from 15 s (12 atoms, 32 k-points, 2 steps) to 2.1 min (24 atoms, 100 k-points, 2 steps) on 4 vCPUs, summing to 4.8 min.", "r²SCAN single point, 2 runs (spin-polarised, light settings): 9 s (12 atoms, 64 k-points) and 12 s (24 atoms, 32 k-points) on 4 vCPUs (AMD EPYC).", "r²SCAN single point with band energies, 4 runs (24 atoms, 100 k-points, spin-polarised): from 58 s (bands at 10 k-points) to 2.6 min (bands at 14 k-points) on 4 vCPUs, summing to 6.2 min.", "Together these used 61 vCPU-minutes."]}}